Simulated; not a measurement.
{"formula": "Cs2Ni3S4", "space_group": "P6_3/mmc", "property": "point defect", "of": {"defect": "interstitial S"}, "method": {"name": "DD-RSH-CAM supercell at one k-point, with the atoms held where r²SCAN+rVV10 left them after a search in PBEsol, and corrected for its size", "program": "VASP 6.6.1, with our DFT code for the band gap and the permittivities, and pydefect 0.10.1 for the correction"}, "notes": ["Charges from 0 to −2 were calculated, in a supercell of 54 atoms whose images lie 10.1 Å apart. There, at one mean-value k-point, away from Γ, VASP relaxed eleven defect structures with PBEsol, and then, with r²SCAN+rVV10, the best at each charge that the defect held. A relaxation stops, often at its first step in the second functional, once it is predicted to gain under 4 meV more in the first or 8 meV in the second, and that gain is counted. One that runs out of steps may have up to 50 meV left. The size correction (after Kumagai and Oba) uses a static permittivity of 6.4 to 8.9 by axis.", "VASP then ran DD-RSH-CAM on three of the defect's structures and on the perfect cell, with the atoms held. Those are the states that were stable in r²SCAN or might become so, and the hybrid hasn't tested any other charge. The valence-band top is the perfect cell's highest level, moved by r²SCAN's step from its k-point to the true top, and the gap of 4.3 eV is DD-RSH-CAM's by our DFT code. DD-RSH-CAM's share of exact exchange falls from 100% at short range to 16% at long range, which is the inverse of the crystal's electronic permittivity, and is half way between at 0.4 Å. Where a band edge is made of d levels whose shell isn't full, DD-RSH-CAM's gap can be far too wide: by 1 to 3 eV in the monoxides from MnO to NiO (Liu et al., 2020, J. Phys.: Condens. Matter 32, 015502). In our tests it is 0.7 eV too wide in TiO₂, whose shell is empty, and in LiCoO₂, whose cobalt has no moment, it is 6.5 eV where HSE06 gives 4.2.", "Each charge's spin was chosen at a k-point that splits degenerate levels, and in PBEsol unless another came close there, so a higher one may be the true one. Only its likeliest places were calculated, so a lower one may have been missed. Only the nearest neighbours are listed, so longer bonds may be left out.", "The remaining notes are on the crystal's structure and ground state.", "The gap in r²SCAN+rVV10 is typically 20 to 30% too narrow, by our tests."], "caution": "Some of these results are doubtful; see the notes after them.", "values": {"host_band_gap_eV": 4.29, "stable_charges": [0, -1], "further_charges_may_be_stable": true, "transition_levels": [{"charges": "0/-1", "above_valence_band_eV": 0.7, "below_conduction_band_eV": 3.58}]}, "structure": {"cell": {"a": 5.81, "c": 14.951}, "sites": [["Cs", "4f", "1/3", "2/3", 0.0877], ["Ni", "6h", 0.8337, 0.6674, 0.25], ["S", "4e", 0, 0, 0.1548], ["S", "4f", "1/3", "2/3", 0.6548]], "relaxed_in": "r²SCAN+rVV10", "starting_structure": "a calculated one from the Materials Project"}, "ground_state": {"method": "r²SCAN+rVV10", "program": "our DFT code", "energy_above_hull_meV_per_atom": 0, "magnetic_order": "none"}, "notes_on_the_results": {"notes": ["As the Fermi level rises through the gap, the defect's charge goes from 0 to −1. (0/−1) lies 0.70 eV above the valence-band top and 3.58 eV below the conduction-band bottom. No positive state was found to be stable in the gap.", "Counting from the valence-band top, the study from r²SCAN+rVV10's energies, in HSE06's gap of 2.4 eV, has (0/−1) at 1.79 eV. That puts (0/−1) 0.59 eV below HSE06's conduction-band bottom. Not all of that study's levels are settled.", "At a charge of −1, with one unpaired electron and 51% of the atoms' spin on one Ni, it has 1 S at 2.12 Å. At a charge of 0, it has 1 S at 2.07 Å.", "At a charge of −1, DD-RSH-CAM leaves a force of 1.6 eV/Å, net of any in the perfect cell, on an atom, so that state might gain up to some tenths of an eV by relaxing.", "This method has missed carriers that trap themselves on low-spin Co in its oxides, so it may miss one on Ni here, and a level near a band edge may in truth be deeper. No run was made at a positive charge, since the search stops where PBEsol shows no level of the defect's own for more holes, so such a state isn't ruled out.", "Another form of this crystal is 3 meV per atom lower, so this one may be unstable to a distortion that this supercell can't hold."], "on_the_method": {"known_error": "This sort of defect wasn't checked systematically, but donors' levels deeper than 0.1 eV were 0.4 eV from measured ones on average, and anion vacancies' 0.2 eV."}}, "run_times": {"this_property": ["Our DFT code, r²SCAN DFPT permittivity and Born charges with their ground state (18 atoms, 81 k-points, further k-points of its own for the field's response): 18 s on 16 vCPUs (AMD EPYC).", "Our DFT code, RPA@r²SCAN dielectric matrix at one q-point with its ground state (18 atoms, 4 k-points, 1,823 empty bands, 150 eV screening cutoff): 68 s on 16 vCPUs (AMD EPYC).", "Our DFT code, DD-RSH-CAM single point (18 atoms, 50 k-points): 2.5 min on 16 vCPUs (AMD EPYC).", "Our DFT code, DD-RSH-CAM's screened stand-in single point with band energies (18 atoms, 50 k-points, bands at 3 k-points): 4.3 min on 16 vCPUs (AMD EPYC).", "Our DFT code, r²SCAN single point, 2 runs (18 atoms): 14 s (32 k-points) and 19 s (147 k-points) on 4 vCPUs (AMD EPYC).", "Our DFT code, r²SCAN single point with band energies, 3 runs (18 atoms, 32 k-points): from 10 s (bands at 33 k-points) to 11 s (bands at 42 k-points) on 16 vCPUs (AMD EPYC), summing to 31 s.", "Our DFT code, HSE06 single point with band energies (18 atoms, 50 k-points, bands at 3 k-points): 3.4 min on 16 vCPUs (AMD EPYC).", "Our DFT code, r²SCAN single point with band energies (18 atoms, 50 k-points, bands at 4 k-points): 12 s on 4 vCPUs (AMD EPYC).", "Our DFT code, r²SCAN DFPT Γ-point phonons, permittivity and Born charges with their ground state (18 atoms, 81 k-points, further k-points of its own for the field's response): 85 s on 16 vCPUs (AMD EPYC).", "pydefect, finite-size charge corrections, 8 runs: 2 to 3 s each on 4 vCPUs, summing to 17 s.", "Its runs, timed or not, include those on the perfect crystal, and the semilocal search for the defect's structures."]}}